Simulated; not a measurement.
{"formula": "Y2Ru2Al", "space_group": "C2/c", "property": "relaxed structure and formation energy", "method": {"name": "r²SCAN", "program": "dft", "known_error": "On alloys and other crystals with few anions or none in our tests, it missed measured formation enthalpies by 0.05 eV per atom and volumes by 1.5% on average. Its competing phases and elements may have used any of our builds. Put on one zero, their energies agreed within 0.13 meV per atom in nine of ten, but about one magnetic run in fifty ended in another state."}, "notes": ["A learned potential took the relaxation's first steps, and DFT finished it. No distortion of lower symmetry was looked for, except any that an order of spins or orbitals brings, so the crystal may be unstable against one.", "The hull is built from a list of measured and predicted phases of these elements, in the same method. Most of those were relaxed by a learned potential and then loosely by DFT, which in a few left the potential's cell as it was.", "In our tests the cohesive energies of 22 transition metals missed by 0.4 eV per atom on average, and a compound carries its elements' errors in proportion.", "The states at the Fermi level are averaged over about 0.1 eV.", "The formation energy is relative to hcp Y (ferromagnetic in r²SCAN, unlike the real metal; the moments lower that metal by about 40 meV per Y atom), hcp Ru and fcc Al."], "values": {"formation_energy_eV_per_atom": -0.499, "energy_above_hull_meV_per_atom": 6, "cohesive_energy_eV_per_atom": 5.38, "band_gap_eV": 0.0, "states_at_fermi_level_per_eV_per_atom": 0.66, "unenhanced_sommerfeld_coefficient_mJ_per_K2_per_mol_of_atoms": 1.56, "density_g_per_cm3": 6.67, "volume_Å3_per_atom": 20.25, "magnetic_order": "none", "dimensions_of_bonding": 3, "is_polar": false, "nearest_neighbours_Å": {"Ru–Ru": 2.52, "Ru–Al": 2.55, "Y–Ru": 2.89}, "neighbours": {"Y": "6 Ru at 2.89 to 3.19 Å, 4 Al at 3.14 to 3.47 Å and 5 Y at 3.54 to 3.66 Å", "Ru": "2 Ru at 2.52 and 3.19 Å, 2 Al at 2.55 and 2.58 Å and 6 Y at 2.89 to 3.19 Å", "Al": "4 Ru (2 at 2.55 and 2 at 2.58 Å) and 8 Y at 3.14 to 3.47 Å [distorted icosahedron]"}, "lowest_mixture_of_other_formulas": [{"formula": "Y3Ru3Al", "space_group": "Cmcm", "share_of_atoms": 0.778, "formation_energy_eV_per_atom": -0.451, "structure_is_from": "Alexandria"}, {"formula": "Y6Ru5Al7", "space_group": "P6_3/mcm", "share_of_atoms": 0.2, "formation_energy_eV_per_atom": -0.647, "structure_is_by_analogy": true}, {"formula": "RuAl", "space_group": "Pm-3m", "share_of_atoms": 0.022, "formation_energy_eV_per_atom": -0.712, "structure_is_from": "the Materials Project"}], "energy_above_that_mixture_meV_per_atom": -3}, "structure": {"cell": {"a": 9.961, "b": 5.504, "c": 7.648, "beta": 105.01}, "sites": [["Y", "8f", 0.1449, 0.1465, 0.1442], ["Ru", "8f", 0.1389, 0.3483, 0.5144], ["Al", "4e", 0, 0.611, 0.25]], "relaxed_in": "r²SCAN", "before_relaxation": {"source": "a calculated one from the Alexandria database", "space_group": "C2/c", "cell": {"a": 10.008, "b": 5.535, "c": 7.665, "beta": 104.99}, "sites": [["Y", "8f", 0.1452, 0.145, 0.1445], ["Ru", "8f", 0.138, 0.3501, 0.5139], ["Al", "4e", 0, 0.6135, 0.25]]}}, "notes_on_the_results": {"notes": ["The crystal lies 6 meV per atom above another structure of this formula, one from OQMD in space group Immm. That structure has a formation energy of −0.506 eV per atom and 20.0 Å³ per atom, and is listed with 5 atoms in its primitive cell. On its own mesh of k-points, that structure's gap is zero in r²SCAN.", "No lower state came from starting with parallel or opposed spins. The first, coarse run had moments, which died in the relaxation."]}, "run_times": {"relaxation_and_ground_state": ["The learned potential PET-MAD, first guess at the structure, which DFT may not use (10 atoms): 9 s on 4 vCPUs (AMD EPYC).", "r²SCAN single point, 2 runs (10 atoms): 10 s (192 k-points, light settings) and 15 s (48 k-points, spin-polarised) on 4 vCPUs (AMD EPYC).", "r²SCAN single point, 9 runs: from 10 s (10 atoms, 450 k-points) to 23 s (20 atoms, 96 k-points, spin-polarised, light settings) on 16 vCPUs (AMD EPYC), summing to 2.1 min.", "r²SCAN relaxation, 2 runs (10 atoms, 200 k-points, spin-polarised, 7 steps): 25 to 29 s each on 16 vCPUs (AMD EPYC).", "r²SCAN single point with band energies (10 atoms, 240 k-points, bands at 320 k-points): 17 s on 16 vCPUs (AMD EPYC).", "Together these used 55 vCPU-minutes."]}}